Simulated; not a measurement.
{"formula": "Ni3Pt4Sn", "space_group": "I4/mmm", "property": "magnetic moments under pressure", "method": {"name": "r²SCAN, from cells of slightly less and more volume with the shape and atoms relaxed, at 0 K", "program": "dft", "known_error": "In our tests of r²SCAN on three strongly magnetic metals, the net moment's fall with pressure was within 12% of the measured one in two of them, but three times too small in YFe₂, and in 29 crystals whose d ln m/d ln V was 1 or more, another meta-GGA found no magnetic order in half, and typically differed by a factor of two in the rest."}, "notes": ["The values leave out spin–orbit coupling.", "The remaining notes are on the crystal's structure and ground state.", "r²SCAN can give a metal moments that are too large, or that the real one lacks, and can choose the wrong order."], "caution": "Some of these results are doubtful; see the notes after them.", "values": {"log_moment_slope_with_log_volume": 1.68, "hydrostatic_bulk_modulus_GPa": 215}, "structure": {"cell": {"a": 3.931, "c": 14.657}, "sites": [["Ni", "2a", 0, 0, 0], ["Ni", "4e", 0, 0, 0.2483], ["Pt", "8g", 0, 0.5, 0.1325], ["Sn", "2b", 0, 0, 0.5]], "relaxed_in": "r²SCAN", "starting_structure": "a calculated one from the Alexandria database"}, "ground_state": {"method": "r²SCAN", "program": "dft", "energy_above_hull_meV_per_atom": 27, "magnetic_order": "ferromagnetic"}, "notes_on_the_results": {"notes": ["With 2% less and more volume (steps of 0.02 in ln V), and the shape and atoms relaxed, in the same magnetic order, the pressure changes by +4.51 and −4.10 GPa, which is a bulk modulus of 215 GPa. Each 1% of volume changes a by 0.30% and c by 0.40%.", "The integral of the spin density's size, which is 0.49 μB per atom, changes by −3.89% when squeezed and by +2.84% when stretched, so d ln m/d ln V is 1.68. The net moment changes by −0.126 and +0.086 μB per formula unit.", "Its elastic constants didn't settle whether the structure is mechanically stable, and these results are for it with its symmetry kept."]}, "run_times": {"this_property": ["r²SCAN relaxation in a fixed cell, 7 runs (8 atoms, 800 k-points, spin-polarised): from 8 s (1 step) to 21 s (3 steps) on 16 vCPUs (AMD EPYC), summing to 1.9 min."]}}